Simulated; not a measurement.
{"formula": "Sc2Cu7", "space_group": "R-3m", "property": "Bader charges", "method": {"name": "r²SCAN, with Bader's analysis of the density", "program": "our DFT code", "known_error": "In our tests on over 100 crystals, our DFT code's and VASP's mean charges of an element differed by 0.01 e in the median, and by about 0.3 e at most, in perchlorates, where our DFT code's match a calculation with all the electrons."}, "notes": ["Sites are numbered by element in the order of the structure's list, and are given only where an element's atoms differ by 0.05 e or more.", "A Bader charge is not an oxidation state: in a salt it's usually smaller, and in an alloy it also counts how the atoms share the space.", "Our own script averages the atoms' charges, and gives any maximum of the density on a bond between two like atoms of a non-metal or metalloid to those atoms.", "Electrons between the atoms, as in an electride, count as an atom's unless the density has a maximum there."], "structure": {"cell": {"a": 4.893, "c": 36.422}, "sites": [["Sc", "6c", 0, 0, 0.3515], ["Sc", "6c", 0, 0, 0.449], ["Cu", "3a", 0, 0, 0], ["Cu", "6c", 0, 0, 0.1111], ["Cu", "6c", 0, 0, 0.2223], ["Cu", "9d", 0.5, 0, 0.5], ["Cu", "18h", 0.1653, 0.8347, 0.7222]], "relaxed_in": "r²SCAN", "starting_structure": "a calculated one from the Alexandria database"}, "values": {"mean_charges_e": {"Sc": 1.58, "Cu": -0.45}, "charges_of_unlike_sites_e": {"Sc1": 1.52, "Sc2": 1.65, "Cu1": -0.73, "Cu2": -0.39, "Cu3": -0.38, "Cu4": -0.34, "Cu5": -0.51}, "mean_basin_volumes_Å3": {"Sc": 11.6, "Cu": 14.7}}, "ground_state": {"method": "r²SCAN", "program": "our DFT code", "energy_above_hull_meV_per_atom": 45, "magnetic_order": "none"}, "notes_on_the_results": {"notes": ["The remaining notes are on the crystal's structure and ground state.", "The crystal lies 45 meV per atom above another structure of this formula, one from our own calculations in space group C2/m."]}, "run_times": {"this_property": ["Our DFT code, r²SCAN single point with Bader charges (18 atoms, 432 k-points): 31 s on 16 vCPUs (Intel Xeon)."]}}